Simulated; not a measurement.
{"series": "The ions of ReIₙ, in the gas", "what_changes": "the number of I ligands, n", "about": "These values are gathered from the members' own records, and the series may have further members that aren't given here. A pair of members is compared in the methods that have both. The methods disagree on it if two put it in opposite orders, each by more than any stated margin, and it's otherwise too close to tell if one is within that margin. Signs are counted likewise. A percentage is null where the mean size is within the margin. Agreement between methods doesn't show that they're right.", "quantities": [{"quantity": "the vertical ionisation energy, in eV", "methods_and_checks": ["Single points in PySCF, in a triple-zeta basis with diffuse functions (quadruple zeta for CCSD(T)), on ωB97X-D3(BJ) structures, with a shared spin–orbit shift and, unless the value is vertical, zero-point energy. A member may never have been made. The check that follows covers only the members that are marked as within it. On 24 measured vertical ionisation energies of transition metals' compounds (d⁰ and d¹⁰ halides and oxides, metallocenes and two carbonyls), ωB97M-V is off by a mean of 0.22 eV (2.3%), which passes the limit of 5% that was set beforehand, as do its trends."], "members": [{"member": "ReI", "note": "The quintet of ReI lies too close to its septet to be sure of its spin.", "ωB97M-V": 7.62, "PBE0-D3(BJ)": 7.57, "r²SCAN-D4": 7.6, "B2GP-PLYP-D3(BJ)": 7.51, "CCSD(T)": 7.61}, {"member": "ReI2", "note": "In the reference determinant of B2GP-PLYP-D3(BJ), ReI2⁺ at the neutral's structure is a mixture of spins (⟨S²⟩ is 6.49, against 6.00 for a pure quintet), which makes B2GP-PLYP-D3(BJ) less sure.", "ωB97M-V": 8.66, "PBE0-D3(BJ)": 8.37, "r²SCAN-D4": 8.21, "B2GP-PLYP-D3(BJ)": 8.43, "CCSD(T)": 8.41}, {"member": "ReI3", "ωB97M-V": 8.16, "PBE0-D3(BJ)": 7.88, "r²SCAN-D4": 7.71, "B2GP-PLYP-D3(BJ)": 7.7, "CCSD(T)": 7.85}, {"member": "ReI4", "note": "ωB97M-V is 0.38 eV from CCSD(T) for this value, so the main value is unsure.", "ωB97M-V": 7.87, "PBE0-D3(BJ)": 7.54, "r²SCAN-D4": 7.29, "B2GP-PLYP-D3(BJ)": 7.21, "CCSD(T)": 7.49}, {"member": "ReI5", "note": "The spin–orbit shift, which is only rough for a transition metal's ions, is 0.32 eV for this value. In ωB97M-V, ReI5⁺ at the neutral's structure is a mixture of spins (⟨S²⟩ is 1.54, against 0.75 for a pure doublet), and no energy is corrected for that.", "ωB97M-V": 8.4, "PBE0-D3(BJ)": 8.04, "r²SCAN-D4": 7.82, "B2GP-PLYP-D3(BJ)": 8.23, "CCSD(T)": 8.11}], "agreement": {"margin": 0.05, "all methods": {"on_each_member's_sign": {"agree": 5, "disagree": 0}, "on_each_pair's_order": {"agree": 9, "disagree": 1}}, "PBE0-D3(BJ) against ωB97M-V": {"on_each_member's_sign": {"agree": 5, "disagree": 0}, "on_each_pair's_order": {"agree": 9, "disagree": 0, "too_close_to_tell": 1}, "mean_difference": -0.262, "mean_absolute_difference_as_percent_of_the_mean_size": 3.2, "mean_absolute_difference_in_changes_between_members_as_percent_of_their_mean_size": 25.7}, "r²SCAN-D4 against ωB97M-V": {"on_each_member's_sign": {"agree": 5, "disagree": 0}, "on_each_pair's_order": {"agree": 9, "disagree": 1}, "mean_difference": -0.416, "mean_absolute_difference_as_percent_of_the_mean_size": 5.1, "mean_absolute_difference_in_changes_between_members_as_percent_of_their_mean_size": 47.9}, "B2GP-PLYP-D3(BJ) against ωB97M-V": {"on_each_member's_sign": {"agree": 5, "disagree": 0}, "on_each_pair's_order": {"agree": 9, "disagree": 1}, "mean_difference": -0.326, "mean_absolute_difference_as_percent_of_the_mean_size": 4.0, "mean_absolute_difference_in_changes_between_members_as_percent_of_their_mean_size": 53.3}, "CCSD(T) against ωB97M-V": {"on_each_member's_sign": {"agree": 5, "disagree": 0}, "on_each_pair's_order": {"agree": 9, "disagree": 1}, "mean_difference": -0.248, "mean_absolute_difference_as_percent_of_the_mean_size": 3.0, "mean_absolute_difference_in_changes_between_members_as_percent_of_their_mean_size": 30.7}}}, {"quantity": "the adiabatic ionisation energy, in eV", "methods_and_checks": ["Single points in PySCF, in a triple-zeta basis with diffuse functions (quadruple zeta for CCSD(T)), on ωB97X-D3(BJ) structures, with a shared spin–orbit shift and, unless the value is vertical, zero-point energy. A member may never have been made. Each ion has the lowest form that any start reached. Other isomers weren't searched for, and may lie lower. The check that follows covers only the members that are marked as within it. On 23 measured adiabatic ionisation energies of transition metals' compounds (small oxides, carbonyls, Cp compounds and three monofluorides), ωB97M-V is off by a mean of 0.22 eV (2.9%), which passes the limit of 5% that was set beforehand, as do its trends."], "members": [{"member": "ReI", "note": "The quintet of ReI lies too close to its septet to be sure of its spin.", "ωB97M-V": 7.49, "PBE0-D3(BJ)": 7.43, "r²SCAN-D4": 7.45, "B2GP-PLYP-D3(BJ)": 7.37, "CCSD(T)": 7.52}, {"member": "ReI2", "ωB97M-V": 8.5, "PBE0-D3(BJ)": 8.33, "r²SCAN-D4": 8.19, "B2GP-PLYP-D3(BJ)": 8.22, "CCSD(T)": 8.42}, {"member": "ReI3", "ωB97M-V": 7.84, "PBE0-D3(BJ)": 7.59, "r²SCAN-D4": 7.44, "B2GP-PLYP-D3(BJ)": 7.39, "CCSD(T)": 7.62}, {"member": "ReI4", "ωB97M-V": 7.63, "PBE0-D3(BJ)": 7.32, "r²SCAN-D4": 7.11, "B2GP-PLYP-D3(BJ)": 7.0, "CCSD(T)": 7.35}, {"member": "ReI5", "note": "ReI5⁺ has 1 new I–I contact at a bonding distance (3.03 Å). So this value isn't comparable with an intact ion's. The methods disagree on the spin of ReI5⁺: the doublet is lower in r²SCAN-D4, by up to 0.03 eV. The relaxed ReI5⁺ is taken as the quartet in every method.", "ωB97M-V": 8.31, "PBE0-D3(BJ)": 8.13, "r²SCAN-D4": 8.09, "B2GP-PLYP-D3(BJ)": 8.12, "CCSD(T)": 8.24}], "agreement": {"margin": 0.05, "all methods": {"on_each_member's_sign": {"agree": 5, "disagree": 0}, "on_each_pair's_order": {"agree": 8, "disagree": 1, "too_close_to_tell": 1}}, "PBE0-D3(BJ) against ωB97M-V": {"on_each_member's_sign": {"agree": 5, "disagree": 0}, "on_each_pair's_order": {"agree": 9, "disagree": 1}, "mean_difference": -0.194, "mean_absolute_difference_as_percent_of_the_mean_size": 2.4, "mean_absolute_difference_in_changes_between_members_as_percent_of_their_mean_size": 21.5}, "r²SCAN-D4 against ωB97M-V": {"on_each_member's_sign": {"agree": 5, "disagree": 0}, "on_each_pair's_order": {"agree": 8, "disagree": 1, "too_close_to_tell": 1}, "mean_difference": -0.298, "mean_absolute_difference_as_percent_of_the_mean_size": 3.7, "mean_absolute_difference_in_changes_between_members_as_percent_of_their_mean_size": 42.2}, "B2GP-PLYP-D3(BJ) against ωB97M-V": {"on_each_member's_sign": {"agree": 5, "disagree": 0}, "on_each_pair's_order": {"agree": 8, "disagree": 1, "too_close_to_tell": 1}, "mean_difference": -0.334, "mean_absolute_difference_as_percent_of_the_mean_size": 4.2, "mean_absolute_difference_in_changes_between_members_as_percent_of_their_mean_size": 47.4}, "CCSD(T) against ωB97M-V": {"on_each_member's_sign": {"agree": 5, "disagree": 0}, "on_each_pair's_order": {"agree": 9, "disagree": 1}, "mean_difference": -0.124, "mean_absolute_difference_as_percent_of_the_mean_size": 1.7, "mean_absolute_difference_in_changes_between_members_as_percent_of_their_mean_size": 28.5}}}, {"quantity": "the adiabatic electron affinity, in eV", "methods_and_checks": ["Single points in PySCF, in a triple-zeta basis with diffuse functions (quadruple zeta for CCSD(T)), on ωB97X-D3(BJ) structures, with a shared spin–orbit shift and, unless the value is vertical, zero-point energy. A member may never have been made. Each ion has the lowest form that any start reached. Other isomers weren't searched for, and may lie lower. The check that follows covers only the members that are marked as within it. On 36 measured adiabatic electron affinities of transition metals' compounds (mostly oxides and carbonyls, with only two halides), ωB97M-V is off by a mean of 0.20 eV (9.8%), which passes the limit of 12% that was set beforehand, as do its trends."], "members": [{"member": "ReI", "note": "The quintet of ReI lies too close to its septet to be sure of its spin.", "ωB97M-V": 2.12, "PBE0-D3(BJ)": 1.75, "r²SCAN-D4": 1.66, "B2GP-PLYP-D3(BJ)": 1.99, "CCSD(T)": 1.97}, {"member": "ReI2", "ωB97M-V": 2.58, "PBE0-D3(BJ)": 2.17, "r²SCAN-D4": 2.02, "B2GP-PLYP-D3(BJ)": 2.4, "CCSD(T)": 2.36}, {"member": "ReI3", "ωB97M-V": 3.05, "PBE0-D3(BJ)": 2.81, "r²SCAN-D4": 2.67, "B2GP-PLYP-D3(BJ)": 2.73, "CCSD(T)": 2.94}, {"member": "ReI4", "ωB97M-V": 3.67, "PBE0-D3(BJ)": 3.34, "r²SCAN-D4": 3.13, "B2GP-PLYP-D3(BJ)": 3.11, "CCSD(T)": 3.43}, {"member": "ReI5", "ωB97M-V": 4.09, "PBE0-D3(BJ)": 3.71, "r²SCAN-D4": 3.56, "B2GP-PLYP-D3(BJ)": 3.46, "CCSD(T)": 3.82}], "agreement": {"margin": 0.05, "all methods": {"on_each_member's_sign": {"agree": 5, "disagree": 0}, "on_each_pair's_order": {"agree": 10, "disagree": 0}}, "PBE0-D3(BJ) against ωB97M-V": {"on_each_member's_sign": {"agree": 5, "disagree": 0}, "on_each_pair's_order": {"agree": 10, "disagree": 0}, "mean_difference": -0.346, "mean_absolute_difference_as_percent_of_the_mean_size": 11.2, "mean_absolute_difference_in_changes_between_members_as_percent_of_their_mean_size": 7.8}, "r²SCAN-D4 against ωB97M-V": {"on_each_member's_sign": {"agree": 5, "disagree": 0}, "on_each_pair's_order": {"agree": 10, "disagree": 0}, "mean_difference": -0.494, "mean_absolute_difference_as_percent_of_the_mean_size": 15.9, "mean_absolute_difference_in_changes_between_members_as_percent_of_their_mean_size": 8.7}, "B2GP-PLYP-D3(BJ) against ωB97M-V": {"on_each_member's_sign": {"agree": 5, "disagree": 0}, "on_each_pair's_order": {"agree": 10, "disagree": 0}, "mean_difference": -0.364, "mean_absolute_difference_as_percent_of_the_mean_size": 11.7, "mean_absolute_difference_in_changes_between_members_as_percent_of_their_mean_size": 27.4}, "CCSD(T) against ωB97M-V": {"on_each_member's_sign": {"agree": 5, "disagree": 0}, "on_each_pair's_order": {"agree": 10, "disagree": 0}, "mean_difference": -0.198, "mean_absolute_difference_as_percent_of_the_mean_size": 6.4, "mean_absolute_difference_in_changes_between_members_as_percent_of_their_mean_size": 8.2}}}, {"quantity": "the peak of the total cross section for ionisation by electrons, in Å²", "methods_and_checks": ["The binary-encounter-Bethe (BEB) model, on PySCF's Hartree–Fock orbitals with its threshold moved to DFT's ionisation energy, or on G₀W₀'s levels from ωB97X-D3(BJ). Both have core potentials beyond Ne. On 1 measured peak cross section of a transition metal's compound, BEB on Hartree–Fock's levels is off by 0.30 Å² (2.0%), but that is too few to judge."], "members": [{"member": "ReI", "note": "The quintet of ReI lies too close to its septet to be sure of its spin.", "BEB on Hartree–Fock's levels": 11.0, "BEB on G₀W₀'s levels": 12.2}, {"member": "ReI2", "BEB on Hartree–Fock's levels": 15.4, "BEB on G₀W₀'s levels": 17.2}, {"member": "ReI3", "BEB on Hartree–Fock's levels": 19.6, "BEB on G₀W₀'s levels": 22.6}, {"member": "ReI4", "BEB on Hartree–Fock's levels": 24.3, "BEB on G₀W₀'s levels": 28.5}, {"member": "ReI5", "BEB on Hartree–Fock's levels": 29.9, "BEB on G₀W₀'s levels": 34.9}], "agreement": {"BEB on G₀W₀'s levels against BEB on Hartree–Fock's levels": {"on_each_member's_sign": {"agree": 5, "disagree": 0}, "on_each_pair's_order": {"agree": 10, "disagree": 0}, "mean_difference": 3.04, "mean_absolute_difference_as_percent_of_the_mean_size": 15.2, "mean_absolute_difference_in_changes_between_members_as_percent_of_their_mean_size": 21.4}}}, {"quantity": "the mean static electronic polarisability, in Å³", "methods_and_checks": ["ωB97M-V without its VV10 term, in PySCF, with all electrons in x2c-TZVPPall and diffuse functions. The polarisability is the electronic part alone, from the dipole in small static fields. The check that follows covers only the members that are marked as within it. On 16 measured polarisabilities (of hydrides, halides, three metallocenes and OsO4), ωB97M-V is off by a mean of 0.31 Å³ (3.6%), which passes the limit of 6% that was set beforehand, as do its trends."], "members": [{"member": "ReI", "note": "The quintet of ReI lies too close to its septet to be sure of its spin.", "ωB97M-V": 13.0}, {"member": "ReI2", "ωB97M-V": 17.4}, {"member": "ReI3", "ωB97M-V": 22.9}, {"member": "ReI4", "ωB97M-V": 28.8}, {"member": "ReI5", "ωB97M-V": 34.9}]}]}